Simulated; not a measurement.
{"formula": "C16H13N3O3", "space_group": "R3", "property": "refractive index and optical absorption", "method": {"name": "r²SCAN+rVV10 by independent particles, moved to HSE06's gap, without excitons, local fields, phonons or spin–orbit coupling", "program": "dft", "known_error": "In our tests on three crystals of molecules or rare-gas atoms the refractive index was 6 to 9% too high, partly because their relaxed cells are denser than the measured ones."}, "notes": ["The onsets rest on HSE06's gap, which is too narrow in such crystals, and leave out excitons, which lower a real edge and so take back much of that error, or reverse it. In our two tests, that gap lay 0.3 and 0.4 eV above the measured edge of absorption.", "Coordinates of k are in the reciprocal axes of the conventional cell.", "The remaining notes are on the crystal's structure and ground state.", "In a crystal of molecules, the gap in r²SCAN+rVV10 was typically 35 to 45% narrower than by G₀W₀ in our tests."], "values": {"refractive_index_at_long_wavelengths": 1.79, "electronic_permittivity": 3.19, "refractive_index_at_589_nm": 1.85, "refractive_index_at_589_nm_by_polarisation": {"across c": 1.84, "along c": 1.86}, "birefringence_at_long_wavelengths": 0.012, "birefringence_at_589_nm": 0.018, "abbe_number": 17, "onset_of_direct_absorption_at_1_per_μm_eV": 3.81, "onset_above_band_gap_eV": 0.01, "onset_of_direct_absorption_at_10_per_μm_eV": 3.97, "direct_absorption_at_589_nm_per_μm": 0, "efficiency_of_an_ideal_solar_cell_0.5_μm_thick_by_direct_absorption_percent": 0.2}, "structure": {"cell": {"a": 15.307, "c": 5.016}, "sites": [["C", "3a", 0, 0, 0], ["C", "9b", 0.0026, 0.8704, 0.7122], ["C", "9b", 0.0287, 0.542, 0.4613], ["C", "9b", 0.0417, 0.8104, 0.6483], ["C", "9b", 0.0493, 0.1744, 0.0728], ["C", "9b", 0.0558, 0.5018, 0.6668], ["H", "3a", 0, 0, 0.2168], ["H", "9b", -0.0001, 0.4378, 0.7792], ["H", "9b", 0.0094, 0.7579, 0.4845], ["H", "9b", 0.1323, 0.0724, 0.604], ["H", "9b", 0.158, 0.7741, 0.7448], ["O", "9b", 0.156, 0.0141, 0.2535], ["N", "9b", 0.0425, 0.9379, 0.9162]], "relaxed_in": "r²SCAN+rVV10", "starting_structure": "a measured one from the Crystallography Open Database"}, "ground_state": {"method": "r²SCAN+rVV10", "program": "dft", "energy_above_hull_meV_per_atom": 235, "magnetic_order": "none"}, "notes_on_the_results": {"notes": ["Every transition is moved up by 0.79 eV, which makes the least direct gap 3.81 eV, as in HSE06. That is also its band gap.", "The transition across r²SCAN+rVV10's least direct gap, at a point near k = (0.03, 0.97, 0), is weak: its Kane energy 2|p|²/m is 0.23 eV, as a mean over polarisations (0.00 across c and 0.69 along c). The first transition at that point whose mean Kane energy is 1 eV or more lies 1.94 eV higher.", "The polarisations' onsets lie close together: their spread, from where one reaches 1 per μm to where all do, is 0.08 eV.", "Up to 11 eV, the mean ε₂, smoothed by 0.1 eV, has 5 peaks, of which the lowest in energy and the most prominent are 4.0 at 4.4 eV, 3.2 at 5.5 eV, 5.5 at 5.9 eV and 2.4 at 7.7 eV."]}, "run_times": {"this_property": ["HSE06 single point with band energies (35 atoms, 16 k-points, bands at 3 k-points): 24 s on 16 vCPUs (AMD EPYC).", "r²SCAN+rVV10 single point with independent-particle optics (35 atoms, 54 k-points, 139 bands, k·p interpolation between the k-points): 26 s on 16 vCPUs (AMD EPYC).", "r²SCAN+rVV10 single point with independent-particle optics (35 atoms, 54 k-points, 1 k-point for the optics, 49 empty bands): 34 s on 16 vCPUs (Intel Xeon).", "Together these used 22 vCPU-minutes."]}}